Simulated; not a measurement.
{"property": "adsorption energy", "adsorbate": "CH3", "adsorbate_name": "methyl radical", "adsorbate_formula": "CH3", "surface": "bare Cu(111)", "series": ["Adsorption of CHx on bare Cu(111), changing the number of H", "Adsorption of the radicals CH3, NH2, OH and F on bare Cu(111), changing the element", "Adsorption of CH3 on the close-packed faces of bare metals, changing the metal", "Adsorption of CH3 on the metals, nitrides and oxides that meet in selective deposition, changing the surface"], "definition": "The energy of the slab with one adsorbate, less those of the relaxed clean slab and the free adsorbate, so that a negative one means binding. It has no zero-point, thermal or spin–orbit term.", "method": "Plane-wave PAW DFT, with a dipole correction and Gaussian smearing of 0.2 eV, extrapolated to none. r²SCAN+rVV10 relaxed the slabs at a cutoff of 570 eV with a shifted 2×2 mesh, and their energies are single points with a shifted 4×4 mesh. rev-vdW-DF2, vdW-DF2 and RPBE each relaxed the lowest structure and its references again, with no search of its own (so a looser form may be lower in it) and with the slab scaled to its own lattice, at 510 eV (570 for vdW-DF2). The free adsorbate is in a box, at Γ with 0.01 eV of smearing. The DFT code's cutoffs are the middle of a smooth edge, and its single points have its search for lower electronic states. The slab's runs have no spin, and that with the adsorbate was tested for a magnetic state.", "slab": "The slab was cut from the bulk crystal, with 4 atomic layers. The lowest 2 are held at the bulk's places. Its cell has 64 Cu, and one adsorbate on one side, which is 1.14 per nm².", "search": "The learned potential PET-MAD with D3 and another learned potential proposed poses from 208 starts and 48 further moves. DFT took a few steps in 7 trials, and went on to relax 3. The search was for the whole molecule, and didn't look for its reactions, whose products may lie much lower. Starts were put in contact, so a barrier may lie between the gas and a structure here.", "known_errors": "Against 21 measured energies of atoms, CH₃, CO and NO on late transition metals, most at a higher coverage than ours, r²SCAN+rVV10 failed our check. It missed them by 0.55 eV on average (23% of their mean), always binding too strongly, and changes between like cases by 0.14 eV (38%). The other methods' errors in the energies were 20% in rev-vdW-DF2, 8% in vdW-DF2 and 8% in RPBE. For CO and NO alone r²SCAN+rVV10's error was 51%, and it put CO on another site on 4 of 5 metals where it is measured on top. Against the RPA on its own structures, on Cu, Ru, Mo and TiN, r²SCAN+rVV10 bound molecules more strongly by 0.42 eV on average (44%, in 38 cases), and atoms and radicals by 0.45 eV (12%, in 17). rev-vdW-DF2 did so by 21% and 13%. In 70 random cases, two searches that were at least as thorough as this one differed by over 0.05 eV in five (by up to 1.2 eV, or about 50%), and in a sixth only one of them found a minimum with the molecule whole. So a lower structure is missed in a few per cent or more. In 25 cases, 1.3 to 2 times the area moved the energy by 0.02 eV on average (1%), and 0.19 at most. On ten metallic faces two more held layers moved CO's and O's energies by 0.06 eV on average (2%), and by 0.13 at most.", "adsorption_energy_eV": {"r²SCAN+rVV10": -1.68, "rev-vdW-DF2": -1.63, "vdW-DF2": -1.13, "RPBE": -1.1}, "agreement": "The 4 functionals agree on the sign. They span 0.58 eV, or 35% of r²SCAN+rVV10's value.", "in_r²SCAN+rVV10": {"geometry": {"about": "A bond here is a distance within 0.4 Å of the sum of two covalent radii, or 0.3 Å with H.", "binding": "Its C is bonded to 3 Cu of the surface, in a hollow with an atom of the next layer beneath it.", "bonds_to_the_surface": {"adsorbate C (which had bonds to 3 H) to surface Cu": {"ang": [2.2, 2.2, 2.21], "bond_index_ICOBI": [0.19, 0.19, 0.19]}}, "height_of_its_lowest_C_over_the_outermost_Cu_ang": 1.73, "its_most_changed_bonds_free_and_adsorbed_ang": {"C–H": [[1.078, 1.101], [1.078, 1.101], [1.078, 1.1]]}, "angles_free_and_adsorbed_deg": {"at its bonded C": [[120.0, 120.0, 120.0], [105.8, 105.8, 105.9]]}, "largest_move_in_the_slab_but_for_H_ang": {"Cu": 0.06}, "shortest_distance_to_its_periodic_images_ang": 8.31}, "parts_of_the_energy_eV": {"straining_the_slab": 0.04, "straining_the_adsorbate": 0.49, "joining_the_two_in_those_shapes": -2.21}, "rVV10's_term_within_the_whole_eV": -0.18, "bader_charges_e": {"net_on_the_adsorbate's_atoms": -0.34, "at_its_closest_bonds_before_and_after": {"adsorbate C (which had bonds to 3 H)": [-0.1, -0.42], "surface Cu": [-0.03, 0.13]}}, "dipole_of_the_free_adsorbate_debye": 0.0, "work_function_clean_and_covered_eV": [4.93, 4.54], "d_band_centre_of_the_clean_site_from_the_fermi_level_eV": {"Cu": -2.6}, "moments_muB": {"free_adsorbate": 1.0, "clean_slab": 0.0, "slab_with_the_adsorbate": 0.0, "of_which_on_the_adsorbate_by_hirshfeld": 0.0}, "vibrations": {"about": "Harmonic and unscaled. The slab is fixed but for atoms bonded to the adsorbate (unless 6.5 or more times as heavy as their partner), so some modes are partly the slab's. The zero-point change is with all of it fixed. The adsorbed list has only modes with over 12% of their kinetic energy on the adsorbate. Modes against the surface are rough, and those under 100 cm⁻¹ aren't listed.", "free_per_cm": [3295, 3294, 3111, 1401, 1401, 552], "adsorbed_per_cm": [2991, 2988, 2920, 1390, 1389, 1192, 546, 536, 360, 302, 168, 165, 136, 136], "change_of_zero_point_energy_on_adsorption_eV": 0.11}, "other_relaxed_structures": [{"binding": "Its C is bonded to 3 Cu of the surface, in a hollow with no atom of the next layer beneath it.", "closest_bonds": ["adsorbate C (which had bonds to 3 H) to surface Cu, 2.19 Å", "adsorbate C (which had bonds to 3 H) to surface Cu, 2.20 Å"], "energy_from_the_same_zero_eV": -1.67}], "structure": {"about": "In Å, from the slab's nearest atom, with z along the outward normal.", "cell_ang": [[10.07, 0.0, 0.0], [-5.035, 8.721, 0.0], [0.0, 0.0, 23.0]], "adsorbate": ["C 1.24 0.72 1.67", "H 0.36 0.22 2.10", "H 2.12 0.21 2.09", "H 1.24 1.74 2.10"], "nearest_atoms_of_the_slab": ["Cu 0.00 0.00 0.00", "Cu 1.25 2.16 0.00", "Cu 2.49 0.00 0.00", "Cu -1.30 2.19 -0.08", "Cu 1.25 -2.22 -0.08", "Cu 3.79 2.19 -0.08", "Cu -2.53 -0.01 -0.07", "Cu -0.01 4.36 -0.07", "Cu 3.77 -2.19 -0.07", "Cu 5.03 -0.01 -0.07", "Cu -1.28 -2.19 -0.07", "Cu 2.50 4.36 -0.07", "Cu 1.26 0.71 -2.09"]}}, "as_the_other_functionals_relaxed_it": {"rev-vdW-DF2": {"lattice_longer_by_percent": 1.3, "bond_from_its_C_to_Cu_ang": 2.23}, "vdW-DF2": {"lattice_longer_by_percent": 5.4, "binding": "Its C is bonded to 1 Cu of the surface.", "bond_from_its_C_to_Cu_ang": 2.04}, "RPBE": {"lattice_longer_by_percent": 3.2, "bond_from_its_C_to_Cu_ang": 2.28}}, "orbital_levels_from_the_vacuum_eV": {"about": "An empty level within 1.2 eV of the vacuum is left out.", "r²SCAN+rVV10": {"free_adsorbate": {"highest_filled": -5.86, "lowest_empty": -2.01}}}, "runs_below": "They are those on the slab with its adsorbate, and any that ran out of memory. The references' had like inputs, and are left out with their warnings. The first steps were stopped after six on purpose, which the DFT code can call a failure.", "run_times": ["relaxations with a learned potential, and not DFT (68 atoms): 13 s on one shared H100.", "search for poses with the learned potential PET-MAD-S 1.6.0 and D3 (68 atoms): 1,189 s on 16 vCPUs (AMD EPYC).", "r²SCAN+rVV10 first steps from several poses in the DFT code, 2 runs (68 atoms): 455 to 1,015 s each on 8 vCPUs (AMD EPYC).", "r²SCAN+rVV10 relaxation (68 atoms): 139 s on 8 vCPUs (AMD EPYC).", "r²SCAN+rVV10 forces at displaced structures, for vibrations, in the DFT code (68 atoms): 2,842 s on 8 vCPUs (AMD EPYC).", "r²SCAN+rVV10 single point (68 atoms): 956 s on 16 vCPUs (AMD EPYC).", "r²SCAN+rVV10 single point (68 atoms): 511 s on 8 vCPUs (AMD EPYC).", "rev-vdW-DF2 relaxation (68 atoms): 111 s on 8 vCPUs (AMD EPYC).", "rev-vdW-DF2 single point (68 atoms): 141 s on 8 vCPUs (AMD EPYC).", "vdW-DF2 relaxation (68 atoms): 460 s on 8 vCPUs (AMD EPYC).", "vdW-DF2 single point (68 atoms): 110 s on 16 vCPUs (AMD EPYC).", "RPBE relaxation (68 atoms): 87 s on 8 vCPUs (AMD EPYC).", "RPBE single point (68 atoms): 66 s on 16 vCPUs (AMD EPYC)."]}